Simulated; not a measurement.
{"formula": "Ba8Sn2Bi", "space_group": "C2/m", "property": "relaxed structure and formation energy", "method": {"name": "r²SCAN", "program": "dft", "known_error": "On alloys and other crystals with few anions or none in our tests, it missed measured formation enthalpies by 0.05 eV per atom and volumes by 1.5% on average. Its competing phases and elements may have used any of our builds. Put on one zero, their energies agreed within 0.13 meV per atom in nine of ten, but about one magnetic run in fifty ended in another state."}, "notes": ["A learned potential took the relaxation's first steps, and DFT finished it. No distortion of lower symmetry was looked for, except any that an order of spins or orbitals brings, so the crystal may be unstable against one.", "The values with spin–orbit coupling rest on a further run, with no atom moved and the spins started along c. All the others leave it out.", "The hull is built from a list of measured and predicted phases of these elements, in the same method. Most of those were relaxed by a learned potential and then loosely by DFT, which in a few left the potential's cell as it was.", "Without spin–orbit coupling, which lowers free atoms of Tl, Pb, Bi and Po, the cohesive energy is too high.", "The states at the Fermi level are averaged over about 0.1 eV.", "A label such as Ba1 counts that element's sites, in the structure's order.", "The formation energy is relative to bcc Ba, grey Sn and rhombohedral Bi.", "Our list of phases has no other structure of this formula, so none was compared.", "r²SCAN puts grey tin, the reference for Sn, about 0.1 eV per atom too far below white tin, the metal (against the real difference in Mehl et al., arXiv:2010.07168). So a metal's formation energy can be about 0.1 eV too high for each Sn atom, as our fit to measured intermetallics also finds, with a wide scatter. That changes its energy above the hull only where elemental Sn is a competing phase."], "caution": "Some of these results are doubtful; see the notes after them.", "values": {"formation_energy_eV_per_atom": -0.638, "energy_above_hull_meV_per_atom": 59, "cohesive_energy_eV_per_atom": 2.92, "band_gap_eV": 0.0, "states_at_fermi_level_per_eV_per_atom": 0.3, "unenhanced_sommerfeld_coefficient_mJ_per_K2_per_mol_of_atoms": 0.7, "density_g_per_cm3": 4.8, "volume_Å3_per_atom": 48.6, "magnetic_order": "antiferromagnetic", "kind_of_order_is_decided_in_this_method": true, "net_moment_μB_per_formula_unit": 0.0, "formation_energy_with_spin_orbit_eV_per_atom": -0.635, "band_gap_with_spin_orbit_eV": 0.0, "states_at_fermi_level_with_spin_orbit_per_eV_per_atom": 0.3, "dimensions_of_bonding": 3, "is_polar": false, "nearest_neighbours_Å": {"Ba–Bi": 3.53, "Ba–Sn": 3.58}, "neighbours": {"Ba1": "1 Bi at 3.72 Å, 2 Sn at 3.94 Å and 10 Ba at 4.23 to 4.80 Å", "Ba2": "3 Sn (2 at 3.62 and 1 at 3.72 Å), 1 Bi at 3.98 Å and 7 Ba at 3.99 to 4.44 Å", "Ba3": "3 Sn (1 at 3.62 and 2 at 3.77 Å) and 8 Ba at 3.93 to 4.45 Å", "Ba4": "2 Bi at 3.53 Å, 1 Sn at 3.58 Å and 7 Ba at 4.11 to 4.52 Å", "Sn": "9 Ba at 3.58 to 3.94 Å", "Bi": "8 Ba (4 at 3.53, 2 at 3.72 and 2 at 3.98 Å) [cube]"}, "lowest_mixture_of_other_formulas": [{"formula": "Ba2Sn", "space_group": "Pnma", "share_of_atoms": 0.545, "formation_energy_eV_per_atom": -0.769, "structure_is_from": "the Materials Project"}, {"formula": "Ba5Bi3", "space_group": "P6_3/mcm", "share_of_atoms": 0.242, "formation_energy_eV_per_atom": -1.145, "structure_is_from": "the Materials Project"}, {"formula": "Ba", "share_of_atoms": 0.212}], "energy_above_that_mixture_meV_per_atom": 59}, "structure": {"cell": {"a": 23.699, "b": 5.74, "c": 8.127, "beta": 104.76}, "sites": [["Ba", "4i", 0.0944, 0, 0.4426], ["Ba", "4i", 0.1672, 0, 0.9903], ["Ba", "4i", 0.2765, 0, 0.6665], ["Ba", "4i", 0.4618, 0, 0.2003], ["Sn", "4i", 0.3184, 0, 0.2683], ["Bi", "2a", 0, 0, 0]], "relaxed_in": "r²SCAN", "before_relaxation": {"source": "a calculated one from the Alexandria database", "space_group": "C2/m", "cell": {"a": 22.727, "b": 5.83, "c": 8.261, "beta": 103.75}, "sites": [["Ba", "4i", 0.0935, 0, 0.4383], ["Ba", "4i", 0.1638, 0, 0.9707], ["Ba", "4i", 0.2841, 0, 0.6783], ["Ba", "4i", 0.4639, 0, 0.2114], ["Sn", "4i", 0.312, 0, 0.2726], ["Bi", "2a", 0, 0, 0]]}}, "notes_on_the_results": {"notes": ["DFT often gives a metal weak moments that the real one lacks, so this one's may not be real."]}, "run_times": {"relaxation_and_ground_state": ["The learned potential PET-MAD, first guess at the structure, which DFT may not use (11 atoms): 13 s on 4 vCPUs (AMD EPYC).", "r²SCAN single point, 2 runs (11 atoms): 13 s (72 k-points, light settings) and 19 s (25 k-points, spin-polarised) on 4 vCPUs (AMD EPYC).", "r²SCAN single point, 14 runs (spin-polarised, light settings): from 16 s (11 atoms, 72 k-points) to 45 s (44 atoms, 24 k-points) on 16 vCPUs (AMD EPYC), summing to 5.4 min.", "r²SCAN relaxation, 4 runs (spin-polarised): from 38 s (11 atoms, 200 k-points, 2 steps) to 90 s (22 atoms, 60 k-points, 7 steps) on 16 vCPUs (AMD EPYC), summing to 4.3 min.", "r²SCAN single point with band energies (22 atoms, 108 k-points, bands at 88 k-points, spin-polarised): 2.8 min on 16 vCPUs (AMD EPYC).", "r²SCAN single point with density of states (22 atoms, 25 k-points, 200-point k-mesh for the density of states, spin-polarised): 80 s on 16 vCPUs (AMD EPYC).", "r²SCAN+SOC single point with density of states (22 atoms, 25 k-points, 200-point k-mesh for the density of states): 4.0 min on 16 vCPUs (AMD EPYC).", "Together these used 4.8 vCPU-hours."]}}